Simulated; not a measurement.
{"formula": "Y4AuGaO", "space_group": "Cmcm", "property": "orbital make-up of the electronic states", "method": {"name": "r²SCAN, with Löwdin's projections of the states", "program": "our DFT code", "known_error": "In our tests on 61 crystals, our DFT code and VASP agreed within 0.05 eV on a centre and 1 point on a share nine times in ten, but another choice of orbitals often changes a share by 10 to 60% of itself, and typically moves a centre by 0.1 eV, or by 0.3 for an early metal's d and 0.7 for a metal's p."}, "notes": ["Our DFT code projects the states on free atoms' orbitals, made orthogonal by Löwdin's method, and our own script averages over energy, so counts and shares are approximate.", "A shell's centre is the mean energy of the middle 80% of its filled states, over all its element's atoms, and its marks are the means around their 10% and 90% points. Its count includes its share of the bonds, so a formally empty shell has one too.", "What a shell has below the lowest energy that is counted, as in the 2s bands of N, O and F, is left out, so its count can be short.", "Energies are from the Fermi level, and states are counted down to −12 eV, or −17 for Ga 4s. A shell may have gaps between its marks, so its centre is a mean and needn't be a level. Weight in a distant band can pull a mark far out, and the centre too.", "Densities of states are of both spins, and are converged to about 5%, except beside narrow peaks and in dips. Those at the Fermi level are averaged over about 0.1 eV, so beside a steep edge they take in its tail.", "The rest of the states lies in shells that aren't named, such as most elements' outer s, or in no orbital, as between the atoms. Most metals' empty p shells aren't projected on, so their neighbours' counts and shares take in part of that weight.", "The d shell of Y is wide enough to take in part of the neighbours' states, so its weight in the filled states and at the Fermi level can be too high.", "These states are calculated without spin–orbit coupling, which would split Au 5d."], "caution": "The crystal's structure or ground state is in some doubt; see the notes after the results.", "values": {"filled_shells": {"Y 4d": {"electrons_per_atom": 1.9, "centre_eV": -2.28, "lower_mark_eV": -6.2, "upper_mark_eV": -0.4}, "Au 5d": {"electrons_per_atom": 9.5, "centre_eV": -5.12, "lower_mark_eV": -5.4, "upper_mark_eV": -4.8}, "Ga 4s": {"electrons_per_atom": 1.2, "centre_eV": -6.35, "lower_mark_eV": -7.0, "upper_mark_eV": -4.7}, "Ga 4p": {"electrons_per_atom": 2.7, "centre_eV": -1.59, "lower_mark_eV": -2.9, "upper_mark_eV": -0.7}, "O 2p": {"electrons_per_atom": 4.9, "centre_eV": -6.07, "lower_mark_eV": -6.8, "upper_mark_eV": -5.1}}, "states_at_the_fermi_level_per_eV_per_atom": 0.12, "mean_states_per_eV_per_atom_in_ranges_from_the_fermi_level": {"−1.5 to 0 eV": 0.6, "−0.3 to 0 eV": 0.23, "0 to 0.3 eV": 0.28, "0 to 1.5 eV": 0.67}, "shares_at_the_fermi_level_percent": {"Y 4d": 72, "Ga 4p": 11, "Au 5d": 2, "O 2p": 1, "the rest": 14}, "states_at_the_fermi_level_per_eV_per_atom_of_its_element": {"Y 4d": 0.15, "Au 5d": 0.013, "Ga 4s": 0.002, "Ga 4p": 0.09, "O 2p": 0.006}}, "structure": {"cell": {"a": 6.604, "b": 14.656, "c": 6.595}, "sites": [["Y", "4c", 0, 0.0666, 0.25], ["Y", "4c", 0, 0.427, 0.25], ["Y", "8d", 0.25, 0.25, 0], ["Au", "4c", 0, 0.879, 0.25], ["Ga", "4c", 0, 0.6236, 0.25], ["O", "4c", 0, 0.2546, 0.25]], "relaxed_in": "r²SCAN", "starting_structure": "a calculated one from the Alexandria database"}, "ground_state": {"method": "r²SCAN", "program": "our DFT code", "energy_above_hull_meV_per_atom": 62, "magnetic_order": "none"}, "notes_on_the_results": {"notes": ["Within 1.5 eV of the Fermi level the density of states, per eV and atom and averaged over about 0.1 eV, is highest (0.99) at −0.75 eV. It stays above half of that from −1.38 to −0.43 eV. Within 1.5 eV of the Fermi level it is lowest (0.10) at −0.05 eV.", "The remaining notes are on the crystal's structure and ground state.", "The ground state's bands, in r²SCAN, touch or overlap only slightly, and that functional can close a real gap."]}, "run_times": {"this_property": ["Our DFT code, r²SCAN single point with density of states (14 atoms, 6×6×6 k-mesh, 1,210-point k-mesh for the density of states): 44 s on 16 vCPUs (AMD EPYC)."]}}